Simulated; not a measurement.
{"formula": "Zr2Ni12P7", "space_group": "P-6", "property": "vacancy", "of": {"defect": "Ni vacancy", "site": ["Ni", "3k", 0.5392, 0.1144, 0.5], "charge": 0}, "method": {"name": "r²SCAN supercell, relaxed in a fixed cell", "program": "dft", "known_error": "In 25 pure metals the vacancy's energy was 0.3 eV from the measured one on average and up to 1.1 eV off; no alloy or metallic compound was checked, and of magnetic compounds only two oxides, whose O vacancies were 0.3 and 0.9 eV too high."}, "notes": ["It is in a supercell of 63 atoms that repeats every 9.6 Å.", "In the compound the chemical potential of Ni is at most its element's, and wherever it is lower, the vacancy costs less by as much.", "An element's sites are numbered in the order in which the structure lists them."], "values": {"formation_energy_with_its_atom_put_in_its_element_eV": 0.53, "the_same_with_no_atom_moved_eV": 0.58, "element_as": "ferromagnetic fcc Ni (space group Fm-3m)", "change_of_net_moment_muB": 0.0}, "structure": {"cell": {"a": 8.934, "c": 3.571}, "sites": [["Zr", "1a", 0, 0, 0], ["Zr", "1d", "1/3", "2/3", 0.5], ["Ni", "3j", 0.1001, 0.395, 0], ["Ni", "3j", 0.3903, 0.214, 0], ["Ni", "3k", 0.0539, 0.7685, 0.5], ["Ni", "3k", 0.5392, 0.1144, 0.5], ["P", "1e", "2/3", "1/3", 0], ["P", "3j", 0.0791, 0.6276, 0], ["P", "3k", 0.2568, 0.0422, 0.5]], "relaxed_in": "r²SCAN", "starting_structure": "a measured one from the Crystallography Open Database"}, "ground_state": {"method": "r²SCAN", "program": "dft", "energy_above_hull_meV_per_atom": 1, "magnetic_order": "none"}, "notes_on_the_results": {"notes": ["Of the sites that DFT relaxed, the cheapest is Ni4.", "Relaxing moves the nearest atoms: 5 P by under 0.01 Å on average; 5 Ni by under 0.01 Å on average.", "A learned potential (PET-OMat) gave DFT its first guesses, and found no other low minimum by pushing the atoms around this vacancy. Also relaxed: Ni1, 0.35 eV higher (its largest move is Ni's 0.18 Å); Ni2, 0.38 eV higher (its largest move is Ni's 0.16 Å); Ni3, 0.46 eV higher (its largest move is Ni's 0.13 Å). That comparison is only on the relaxation's coarser k-points."]}, "run_times": {"this_property": ["The learned potential PET-OMat, relaxations of a supercell with a vacancy (62 atoms, 4 defect positions): 71 s on 16 vCPUs (AMD EPYC).", "r²SCAN relaxation in a fixed cell, 5 runs (3×3×3 k-mesh): from 49 s (62 atoms, 5 steps) to 2.1 min (63 atoms, 5 steps) on 16 vCPUs, summing to 7.9 min.", "r²SCAN single point, 14 runs: from 42 s (62 atoms, 3×3×3 k-mesh) to 7.0 min (62 atoms, 6×6×6 k-mesh) on 16 vCPUs, summing to 33 min.", "r²SCAN single point (21 atoms, 81 k-points): 26 s on 4 vCPUs (Intel Xeon).", "Together these used 11 vCPU-hours.", "Its runs, timed or not, include those on the perfect crystal, but not any shared ones behind its element's energy."]}}